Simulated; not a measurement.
{"formula": "Bi2ZnPdO6", "space_group": "R3", "property": "spin–orbit splittings at the band edges", "method": {"name": "r²SCAN with spin–orbit coupling", "program": "dft", "known_error": "In our tests on 11 semiconductors with no atom heavier than tellurium, r²SCAN's split-off energies were typically 5% under the measured ones (in Carrier and Wei, arXiv:cond-mat/0403409), while its gaps are usually too narrow, and its spin splittings have had only one test against measurement (Sakano et al., arXiv:1205.3005)."}, "notes": ["The bands, and so the gap, were made self-consistent with spin–orbit coupling, with no atom moved.", "Coordinates of k are in the reciprocal axes of the conventional cell.", "The remaining notes are on the crystal's structure and ground state.", "The gap of an oxide of Zn, Cd, In or tetravalent Sn in r²SCAN is often half the real one."], "caution": "Some of these results are doubtful; see the notes after them.", "values": {"r²SCAN_gap_without_the_coupling_eV": 0.92, "r²SCAN_gap_with_the_coupling_eV": 0.9, "valence_top_at": "zone-boundary point k = (0, 0, 1.5)", "conduction_bottom_at": "near k = (0.01, 0.49, 1)", "valence_spin_splitting_meV": 0, "valence_spin_splitting_coefficient_α_eV_Å": "under 0.05", "conduction_spin_splitting_meV": 3, "conduction_spin_splitting_coefficient_α_eV_Å": 0.18}, "structure": {"cell": {"a": 5.636, "c": 13.799}, "sites": [["Bi", "3a", 0, 0, 0], ["Bi", "3a", 0, 0, 0.4944], ["Zn", "3a", 0, 0, 0.226], ["Pd", "3a", 0, 0, 0.7133], ["O", "9b", 0.0989, 0.3493, 0.7865], ["O", "9b", 0.103, 0.7406, 0.2877]], "relaxed_in": "r²SCAN", "starting_structure": "a calculated one from the Alexandria database"}, "ground_state": {"method": "r²SCAN", "program": "dft", "energy_above_hull_meV_per_atom": 40, "magnetic_order": "none"}, "notes_on_the_results": {"notes": ["r²SCAN's gap with the coupling, 0.90 eV, is well under HSE06's with spin–orbit coupling, 1.75, which can make the spin splittings many times too large.", "Without the coupling, neither edge is a threefold level that lies clear of the other bands, so no split-off energy is given.", "Spins at the valence edge: the band's two branches lie within 1 meV of each other. Near the zone-boundary point k = (0, 0, 1.5) they have no splitting that is linear in k, or one with a coefficient under 0.05 eV Å. The fit gives about 0.047, which is too small to be resolved here.", "Spins at the conduction edge: the band's two branches lie 2.7 meV apart. The edge lies 0.012 Å⁻¹ from the zone-boundary point k = (0, 0.5, 1), where time reversal makes them meet, and under 1 meV lower than the band there. Near that point they part by 2αk, with a linear coefficient α of 0.18 eV Å along [0 3 2], 0.12 roughly along [3 −1 1], and 0.05 at right angles to both. The edge's offset is partly in a direction with less splitting, and parts the levels only as 0.008 Å⁻¹ would at the largest α. The spins mix Rashba's pattern with a radial one. Their component along any one axis makes up at most 66% of their squared length, with each direction of k weighted by its splitting squared. The points that are equivalent to it, or nearly, have other axes, and over them all the share is 45%. Rashba's pattern makes up 80% of the spins' squared length, with the same weights."]}, "run_times": {"this_property": ["r²SCAN+SOC single point with band energies (10 atoms, 4×4×4 k-mesh, with a search for the band edges over many further k-points): 16 s on 16 vCPUs (AMD EPYC)."]}}